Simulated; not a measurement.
{"step": "Co(iPr-amd)2* → Co(CH3CH(CH3)NC(CH2)NCH(CH3)CH3)(iPr-amd)* + H*", "covered_by": "H*, 9 in the cell, or 6.1 a nm²", "abbreviations": {"iPr-amd": "N,N'-diisopropylacetamidinate, C8H17N2"}, "face": "CoSi₂(111)", "about": "Part of a network of reactions for the thermal atomic layer deposition of CoSi2 on itself. The slab was cut from the crystal at rev-vdW-DF2's lattice (a = 5.349 Å), and is 10.7 Å thick, with its lowest 50% of atoms held and Si outermost. In rev-vdW-DF2 it had the lowest surface energy of 18 endings of 9 low-index faces that aren't polar, each in its smallest cell, at chemical potentials midway between those of the film's equilibria with its two neighbouring solids. In rev-vdW-DF2's tests of this slab with Cl, CO and an adatom, a finer k-mesh than the energies' moved an energy of adsorption by up to 0.02 eV (1.6%), a wider cell (where the site was the same) by 0.01 eV (1.2%), and more held layers by 0.09 eV (7.5%), where the percentages are of those energies' mean size.", "method": "Plane-wave PAW DFT in our DFT code. rev-vdW-DF2 made the structures and vibrations, from starts that learned potentials proposed, and r²SCAN+rVV10, optB88-vdW and RPBE are single points on those structures. optB88-vdW is close kin to rev-vdW-DF2, so their agreement shows little. RPBE has no dispersion, so it binds large fragments too weakly, to the slab and to each other. A star marks what is adsorbed. Energies are electronic, with no zero-point energy unless they say so. PET-MAD ran with D3 dispersion. The slab is Co48Si96, with its lowest 72 atoms held, in a cell of 1.49 nm² by 30 Å, with a dipole correction. Its k-mesh is 2×2 shifted for structures and 3×3 shifted for energies, which are extrapolated from a Gaussian smearing of 0.2 eV. Each energy had a search for lower electronic states. rev-vdW-DF2's also tested for a magnet, and the other methods have spin only where it found one. In a bond or a structure the slab's atoms are marked (s) and the layer's (l), and z is from the slab's highest atom under the layer alone. Atoms count as bonded within 1.22 times the sum of their covalent radii plus 0.1 Å, and hollows of different stacking aren't told apart. Wavenumbers are with the slab held still, so by the reduced mass the stretch of a bond to one of its atoms is too low, by up to about half where that atom is much the lighter. The layer is held still too, so the stretch of a heavy atom's bond to one of its light atoms can be several times too low. The layer's copies are spectators, and whatever the equation names is added to them. Every structure has that same count, which stay whole on the slab but are arranged anew, and its energy is taken against the layer alone, as its own search arranged it, which needn't be the lowest way. What is added can squeeze the spectators into the rest of a small cell, which can cost more than on a wide face at this coverage. Only a metal atom that is added, bare or in a complex, may bond to spectators, and not if one of its ligands is their like. Any other bond to one counts as another species, and so as another step. Whether such a layer would form, or last at a process's temperature, isn't tested here. Each reactant and product is at its lowest found, in a cell of its own with the whole layer. But Co(iPr-amd)2* was sought by landing the free molecule, so a lower form may lie behind a barrier. A path may pass through such a form, and the values still count from the given one.", "the_layer_alone_in_rev-vdW-DF2": {"copies_by_their_bonds": {"H to 1 Co and 1 Si": 9}}, "search": "The learned potential PET-MAD began 18 scans and 40 guesses with the bonds half made, tried tops in 112 further arrangements of the spectators, and refined the lowest. A further search put DFT's top on the clean face among the spectators. Another search began from a low pose of Co(iPr-amd)2* that DFT had relaxed. DFT tried only the lowest few paths, and a lower one may exist. Moves between sites, of the spectators too, are taken to be faster than the step.", "known_errors": ["Against 15 barriers of small molecules on Ru, Rh, Ir and NiAl, derived from measurements (three are those of functionals that match molecular beams, one of them RPBE), the mean absolute error was 0.41 eV (46% of the mean size) in rev-vdW-DF2, 0.50 (55%) in r²SCAN+rVV10, 0.35 (39%) in optB88-vdW and 0.16 (18%) in RPBE. On average rev-vdW-DF2 put the 7 from the gas 0.56 eV (77%) too low, the 5 splittings on the surface 0.29 eV (31%) too low and the 3 recombinations 0.28 eV (22%) too high. In rev-vdW-DF2, 29 differences between them of over 0.2 eV (0.87 on average) were 58% off, and 86% had the right sign. So rev-vdW-DF2 missed our pass mark (0.2 eV and 25%, with differences under 50% off and 85% right in sign). RPBE met it. Trends between faces are barely tested. No measured case had a halogen, a precursor or a large ligand, or was on Mo or a silicide.", "In all 26 whole reactions that were checked against tabulated enthalpies (of metal halides, carbonyls and RuO₄), all four methods put the way from the gaseous precursor to the film too far uphill, by a mean 1.6 to 1.9 eV a molecule (47% to 57% of the mean size). Their spread doesn't show this error, and how it's shared among the steps is unknown.", "That check is of clean faces. Among spectators only two values were checked, water's binding among O on Ru and CO's barrier to burning among O on Rh (with 0.44 of a layer, against the measured 0.5), and the mean absolute error was 0.18 eV (20% of the mean size) in rev-vdW-DF2, 0.33 (37%) in r²SCAN+rVV10, 0.18 (21%) in optB88-vdW and 0.27 (30%) in RPBE. These are too few for a pass.", "A lower arrangement may exist. A fragment that is no step's reactant has seldom had such a start.", "Of 161 random states and tops on covered faces, a search twice as long from another seed found one lower by over 0.1 eV for 29 (18%), by 1.12 eV at most, and only a higher one for 25. It found one for 1 of the 2 that had none.", "In 14 random cases with no spin in the narrower cells, VASP's r²SCAN+rVV10 gave the saddles' heights over their two ends within 0.008 eV of this program's on average (1.0% of their mean size), and 0.04 eV at worst."], "outcome": "The top is a saddle that was converged on DFT's forces, with a negative curvature along its mode. DFT relaxations from its two sides gave the structures before and after it. Those could stop at 0.05 eV/Å, so either may be a shelf and no true minimum.", "top_above_the_reactants_eV": {"covered": {"rev-vdW-DF2": 0.85, "r²SCAN+rVV10": 0.9, "optB88-vdW": 0.92, "RPBE": 1.01, "range": "0.16 eV, 17% of their mean size (0.07 eV without RPBE)"}}, "top_above_the_free_molecule_eV": {"covered": {"rev-vdW-DF2": -1.15, "r²SCAN+rVV10": -1.08, "optB88-vdW": -1.37, "RPBE": 2.64, "range": "4.01 eV, 257% of their mean size (0.29 eV without RPBE)", "signs": "differ, but only by RPBE's"}}, "rates": {"about": "By transition-state theory, at kT/h over the highest in free energy of the top and the two sides, with no tunnelling, diffusion or count of equivalent paths. Where two fragments meet, a constant is per site, and is to be multiplied by both coverages. The adsorbate's atoms vibrate harmonically on a rigid slab, with imaginary modes and those under 50 cm⁻¹ raised to that, which understates the entropy of what is loosely bound. They leave out the layer's own vibrations and the entropy of its arrangements. The products apart have no energy here, so no rise to them is counted.", "°C": [200, 300, 400], "forward": {"rev-vdW-DF2_zero_point_change_to_the_top_eV": -0.21, "rev-vdW-DF2_prefactor_over_the_top_at_300_°C_per_s": "3.1e+12", "log10_rate_constant_per_s": {"rev-vdW-DF2": [5.6, 6.9, 7.8], "r²SCAN+rVV10": [5.1, 6.4, 7.4], "optB88-vdW": [4.9, 6.2, 7.2], "RPBE": [3.9, 5.4, 6.5], "range": [1.7, 1.5, 1.3], "range_without_RPBE": [0.7, 0.7, 0.6]}}, "from_the_gas": {"about": "Of an ideal gas that is trapped at every collision, and then either leaves or takes this step, on 15 sites a nm². It assumes a free way to where the path begins, which may be a ready hole in the layer, so the real chance may be orders of magnitude lower.", "collisions_per_site_and_s_at_10_Pa": [4400.0, 4000.0, 3700.0], "log10_chance_per_collision_if_the_way_in_is_free": {"rev-vdW-DF2": [0.0, -0.1, -0.7], "r²SCAN+rVV10": [0.0, -0.2, -1.2], "optB88-vdW": [0.0, 0.0, 0.0], "RPBE": [-37.2, -32.4, -29.0], "range": [37.2, 32.4, 29.0], "range_without_RPBE": [0.0, 0.2, 1.2]}}}, "in_rev-vdW-DF2": {"apart": {"Co(iPr-amd)2*": "Co to 1 Co and 2 Si; N to 1 Si (×2)", "H*": "H to 1 Si"}, "along_the_path": {"before": {"eV_against_the_top_on_the_structures_mesh": -0.9, "parting_C29–H30_Å": 1.1, "bonded": "Co to 1 Co and 2 Si; N to 1 Si (×2)"}, "top": {"eV_against_the_top_on_the_structures_mesh": 0.0, "parting_C29–H30_Å": 1.65, "bonded": "Co to 1 Co and 2 Si; N to 1 Si (×2); H to 1 Co"}, "after": {"eV_against_the_top_on_the_structures_mesh": -0.19, "parting_C29–H30_Å": 2.37, "bonded": "Co to 1 Co and 2 Si; N to 1 Si (×2); H to 1 Co and 1 Si"}}, "at_the_top": {"bonds_to_the_slab_Å": {"Co1–Si(s)": [2.31, 2.78], "Co1–Co(s)": [2.55], "N7–Si(s)": [1.89], "H30–Co(s)": [1.79], "N34–Si(s)": [1.85]}, "own_bonds_Å": {"C2–C6": 1.52, "C6–N7": 1.4, "N7–C8": 1.51, "C8–C10": 1.54, "C8–C14": 1.53, "Co1–N18": 2.0, "C6–N18": 1.32, "N18–C19": 1.49, "C19–C21": 1.54, "C19–C25": 1.52, "C29–C33": 1.4, "Co1–N34": 2.17, "C33–N34": 1.44, "N34–C35": 1.5, "C35–C37": 1.53, "C35–C41": 1.53, "Co1–N45": 2.06, "C33–N45": 1.33, "N45–C46": 1.48, "C46–C48": 1.54, "C46–C52": 1.53}, "bader_charge_e": -1.23, "bader_charges_e": {"Co1": 0.63, "C2": 0.02, "C6": 0.95, "N7": -1.32, "C8": 0.31, "C10": 0.02, "C14": 0.01, "N18": -1.11, "C19": 0.33, "C21": 0.03, "C25": 0.01, "C29": -0.11, "C33": 0.81, "N34": -1.36, "C35": 0.34, "C37": 0.01, "C41": 0.02, "N45": -1.1, "C46": 0.35, "C48": 0.02, "C52": 0.01}, "work_function_eV": {"the_layer_alone": 4.53, "with_it": 3.49}, "moment_of_the_cell_μB": 2.13, "wavenumbers_cm-1": "940i 53 56 64 71 80 86 101 109 113 124 132 136 145 149 155 160 173 175 184 197 210 214 215 229 234 250 252 255 260 285 292 298 312 314 329 332 339 361 369 389 412 420 429 443 445 498 509 513 521 559 563 582 628 657 688 777 781 805 810 829 868 885 892 895 899 900 907 909 913 916 925 932 936 940 959 973 1000 1005 1009 1080 1091 1094 1103 1108 1114 1117 1136 1141 1143 1147 1149 1229 1248 1277 1285 1285 1308 1320 1321 1334 1336 1337 1338 1340 1343 1346 1357 1359 1360 1363 1411 1417 1417 1420 1425 1428 1428 1430 1431 1433 1436 1438 1442 1444 1449 1452 1455 1457 1476 1484 1522 2873 2930 2930 2933 2942 2944 2944 2946 2947 2948 2956 2962 2987 2994 2995 2996 2999 3004 3006 3007 3011 3011 3014 3021 3024 3027 3030 3031 3043 3054 3063 3070 3147", "to_the_nearest_spectators_Å": ["H36–H(l) 2.04", "H5–H(l) 2.10", "H27–H(l) 2.29"]}}, "notes": ["Each method takes the free molecule at its own lowest spin, with 1 unpaired electron in rev-vdW-DF2, but 3 in r²SCAN+rVV10 and 3 in RPBE. On the surface they all began from rev-vdW-DF2's spin, so one that favours another may bind it too weakly, by up to several tenths of an eV.", "In RPBE the reactant lies above the free molecule at this structure, so barriers and rates from that state mean little there."], "doubts": ["The barrier to getting through the layer from the gas has no estimate here, and may be what limits this step."], "run_times": ["a search for a fragment's layers with the learned potential PET-MAD (179 atoms): 4,039 s on 16 vCPUs (Intel Xeon).", "anneals by molecular dynamics, and relaxations with a learned potential, and not DFT (153 atoms): 108 s on one shared H100.", "relaxations with a learned potential, and not DFT (153 atoms): 1 s on one shared H100.", "rev-vdW-DF2 relaxation of a slab in our DFT code, 4 runs (153 atoms): 73 to 354 s each on 16 vCPUs (AMD EPYC, Intel Xeon).", "rev-vdW-DF2 single point on a slab in our DFT code, with a search for lower electronic states, 3 runs (153 atoms): 43 to 1,277 s each on 16 vCPUs (Intel Xeon).", "a search for a fragment's poses with the learned potential PET-MAD (199 atoms): 2,814 s on 16 vCPUs (AMD EPYC).", "a search for a step's saddles with the learned potential PET-MAD, 4 runs (199 to 208 atoms): 1,229 to 5,771 s each on 16 vCPUs (AMD EPYC, Intel Xeon).", "a search for a fragment's poses among spectators with the learned potential PET-MAD (208 atoms): 1,398 s on 16 vCPUs (Intel Xeon).", "rev-vdW-DF2 search for a saddle and its ends in our DFT code, with the learned potential PET-MAD choosing the steps, 2 runs (208 atoms): 5,206 to 7,638 s each on 16 vCPUs (AMD EPYC, Intel Xeon).", "r²SCAN+rVV10 single point on a slab in our DFT code, with a search for lower electronic states (153 atoms): 252 s on 16 vCPUs (AMD EPYC).", "optB88-vdW single point on a slab in our DFT code, with a search for lower electronic states (153 atoms): 73 s on 16 vCPUs (AMD EPYC).", "RPBE single point on a slab in our DFT code, with a search for lower electronic states (153 atoms): 84 s on 16 vCPUs (AMD EPYC).", "rev-vdW-DF2 single point on a slab in our DFT code, with a search for lower electronic states (208 atoms): 609 s on 32 vCPUs (Intel Xeon).", "r²SCAN+rVV10 single point on a slab in our DFT code, with a search for lower electronic states (208 atoms): 1,030 s on 32 vCPUs (Intel Xeon).", "optB88-vdW single point on a slab in our DFT code, with a search for lower electronic states (208 atoms): 419 s on 32 vCPUs (AMD EPYC).", "RPBE single point on a slab in our DFT code, with a search for lower electronic states (208 atoms): 501 s on 32 vCPUs (Intel Xeon).", "rev-vdW-DF2 force constants of an adsorbate by finite differences in our DFT code, 10 runs (208 atoms): 2,522 to 6,385 s each on 16 vCPUs (Intel Xeon)."]}